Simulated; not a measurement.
{"formula": "KLaFe(CN)6", "space_group": "P-31c", "property": "band gap under pressure", "method": {"name": "r²SCAN, from cells of slightly less and more volume with the shape and atoms relaxed, at 0 K", "program": "dft", "known_error": "In our tests of r²SCAN on nine mostly stiff crystals without moments, the gap's dE/d ln V was on average 1.0 eV from the measured one and its dE/dP 7 meV per GPa, though a soft crystal's error per GPa can be many times that."}, "notes": ["The remaining notes are on the crystal's structure and ground state.", "The gap in r²SCAN is typically 20 to 30% too narrow, by our tests."], "structure": {"cell": {"a": 7.164, "c": 12.322}, "sites": [["K", "2c", "1/3", "2/3", 0.25], ["La", "2d", "2/3", "1/3", 0.25], ["Fe", "2b", 0, 0, 0], ["C", "12i", 0.0225, 0.2246, 0.5871], ["N", "12i", 0.038, 0.3666, 0.6411]], "relaxed_in": "r²SCAN", "starting_structure": "a measured one from the Crystallography Open Database"}, "values": {"gap_slope_with_pressure_meV_per_GPa": 113, "gap_slope_with_log_volume_eV": -3.43, "least_direct_gap_slope_with_log_volume_eV": -3.42, "hydrostatic_bulk_modulus_GPa": 30.4}, "ground_state": {"method": "r²SCAN", "program": "dft", "energy_above_hull_meV_per_atom": 131, "band_gap_eV": 3.81, "magnetic_order": "none"}, "notes_on_the_results": {"notes": ["With 2% less and more volume (steps of 0.02 in ln V), and the shape and atoms relaxed, the pressure changes by +0.63 and −0.59 GPa, which is a bulk modulus of 30.4 GPa. Each 1% of volume changes a by 0.25% and c by 0.50%.", "The r²SCAN gap changes by +68 meV when squeezed and by −69 meV when stretched, so dE/d ln V is −3.43 eV and dE/dP is 112.6 meV per GPa.", "The least direct gap changes by +65 meV when squeezed and by −72 meV when stretched, so its dE/d ln V is −3.42 eV and its dE/dP is 112.4 meV per GPa."]}, "run_times": {"this_property": ["r²SCAN relaxation in a fixed cell, 7 runs (30 atoms, 75 k-points): from 10 s (1 step) to 20 s (4 steps) on 16 vCPUs (AMD EPYC), summing to 1.7 min.", "r²SCAN single point with band energies, 3 runs (30 atoms, 32 k-points, bands at 19 k-points): 9 to 11 s each on 16 vCPUs (AMD EPYC), summing to 31 s.", "Together these used 35 vCPU-minutes."]}}